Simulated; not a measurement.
{"formula": "MnFe2Co3Sn6", "space_group": "P2/m", "property": "Mössbauer parameters", "of": {"nucleus": "119Sn"}, "method": {"name": "r²SCAN", "program": "dft", "known_error": "In our tests its isomer shifts missed 27 measured ones by 0.12 mm/s on average, and its splittings were typically a quarter off, and too large for tin(II)."}, "notes": ["The parameters are for atoms at rest. Velocities are for the γ ray of 23.87 keV. The splitting has the sign of eQVzz, for the excited level's tabulated quadrupole moment Q of −132 mb (Stone, IAEA, INDC(NDS)-0833, 2021). A site's number counts its element's sites in the structure's order.", "The hyperfine field rests on the calculated magnetic order, leaves out its orbital and dipolar parts, and isn't given as a value. At Sb in Pd₂MnSb it was 15% too large (Phys. Rev. C 13, OSTI 7362589).", "The isomer shift is against CaSnO₃ or SnO₂, from the density at the nucleus by a straight line that is fitted to the measured shifts of 27 sites. How well it ranks similar crystals hasn't been tested.", "Spin–orbit coupling is left out, which can move the gradients at and beside Sn. In our tests it moved some heavy elements' by next to nothing, and Bi's in Bi₂Se₃ by over half.", "The gradients are those of the magnetic state, whose order, uneven filling of the orbitals or slight distortion can give a site a gradient or an asymmetry that the structure's symmetry forbids.", "The remaining notes are on the crystal's structure and ground state.", "r²SCAN puts the magnetic metals Cr, Fe and Co too low in energy beside many of their compounds, so one that has been made can seem unstable, most of all where that element is among its competing phases. r²SCAN puts grey tin, the reference for Sn, about 0.1 eV per atom too far below white tin, the metal (against the real difference in Mehl et al., arXiv:2010.07168). So a metal's formation energy can be about 0.1 eV too high for each Sn atom, as our fit to measured intermetallics also finds, with a wide scatter. That changes its energy above the hull only where elemental Sn is a competing phase.", "r²SCAN can give a metal moments that are too large, or that the real one lacks, and can choose the wrong order."], "caution": "The crystal's structure or ground state is in some doubt; see the notes after the results.", "values": {"sites": {"Sn1": {"isomer_shift_mm_per_s": 1.98, "quadrupole_splitting_mm_per_s": -3.75, "Vzz_1e21_V_per_m2": 45.2, "asymmetry": 0.1, "Vzz_axis": "along b", "contact_hyperfine_field_T": null}, "Sn2": {"isomer_shift_mm_per_s": 1.78, "quadrupole_splitting_mm_per_s": 1.63, "Vzz_1e21_V_per_m2": -19.5, "asymmetry": 0.14, "Vzz_axis": "along b", "contact_hyperfine_field_T": null}, "Sn3": {"isomer_shift_mm_per_s": 1.73, "quadrupole_splitting_mm_per_s": 1.82, "Vzz_1e21_V_per_m2": -21.8, "asymmetry": 0.16, "Vzz_axis": "along b", "contact_hyperfine_field_T": null}}, "mean_isomer_shift_mm_per_s": 1.83}, "structure": {"cell": {"a": 5.265, "b": 4.438, "c": 9.274, "beta": 89.17}, "sites": [["Mn", "1a", 0, 0, 0], ["Fe", "1d", 0.5, 0, 0], ["Fe", "1g", 0.5, 0, 0.5], ["Co", "1c", 0, 0, 0.5], ["Co", "2m", 0.2512, 0, 0.2384], ["Sn", "2m", 0.2468, 0, 0.7436], ["Sn", "2n", 0.2509, 0.5, 0.4107], ["Sn", "2n", 0.2491, 0.5, 0.0831]], "relaxed_in": "r²SCAN", "starting_structure": "a calculated one, made by putting other elements into a structure from the Materials Project or the Crystallography Open Database and relaxing it with the learned potential PET-OMat"}, "ground_state": {"method": "r²SCAN", "program": "dft", "energy_above_hull_meV_per_atom": 159, "magnetic_order": "antiferromagnetic"}, "notes_on_the_results": {"notes": ["At Sn1 the calculation gives a contact hyperfine field of size 2.2 T.", "At Sn2 the calculation gives a contact hyperfine field of zero.", "At Sn3 the calculation gives a contact hyperfine field of zero.", "By Löwdin's projections, Sn1's valence shell holds 1.57 s and 2.83 p electrons, of which the p orbital along the axis of Vzz holds 0.62 electrons, and the two across it 1.11 each on average; Sn2's valence shell holds 1.47 s and 2.88 p electrons, of which the p orbital along the axis of Vzz holds 1.14 electrons, and the two across it 0.87 each on average; Sn3's valence shell holds 1.44 s and 2.96 p electrons, of which the p orbital along the axis of Vzz holds 1.18 electrons, and the two across it 0.89 each on average. These counts move charge from anions to cations, so they compare only between sites with like neighbours, and to about 0.03 electron. In our tests such counts followed large changes of a gradient, but not always those of about 10%. In a few test crystals an s electron was worth about +3.6 mm/s of shift, and a p electron −0.4.", "The remaining notes are on the crystal's structure and ground state.", "Against the structure on which the magnetic orders were first compared, the lowest one's relaxation strains the crystal by up to 2.2% and shifts atoms by up to 0.11 Å."]}, "run_times": {"this_property": ["r²SCAN single point with electric field gradients, 2 runs (24 atoms, spin-polarised): 4.0 min (224 k-points) and 8.2 min (432 k-points) on 16 vCPUs (AMD EPYC).", "r²SCAN single point (24 atoms, 224 k-points, spin-polarised): 4.8 min on 16 vCPUs (AMD EPYC).", "Together these used 4.5 vCPU-hours."]}}